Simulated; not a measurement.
{"formula": "Tl2Cu2TeO6", "space_group": "C2/m", "property": "band gap", "method": {"name": "HSE06, without phonons or spin–orbit coupling, but for the values that name the coupling", "program": "dft", "known_error": "In our tests on nine magnetic oxides of copper, HSE06's gap was always wider than the measured one, by 1.4 eV on average."}, "notes": ["HSE06's band edges were sought on its k-mesh, at points where the ground state's bands lie at or near their edges, and where its own levels pointed to a narrower gap. So a place that symmetry doesn't fix is usually taken from those bands, and is only rough.", "That is with the moments along c, and is only an estimate, since a magnet's band edges may be other states in the two methods.", "Coordinates of k are in the reciprocal axes of the conventional cell.", "The remaining notes are on the crystal's structure and ground state.", "r²SCAN binds monovalent Cu in oxides too weakly against divalent Cu and the metal, by about 0.1 eV for each Cu atom in our test against measurement. So it makes Cu₂O unstable against CuO and Cu, though the real one is stable.", "r²SCAN can choose the wrong magnetic order, or give one to a crystal that really has none."], "structure": {"cell": {"a": 5.858, "b": 8.758, "c": 7.054, "beta": 112.79}, "sites": [["Tl", "4g", 0, 0.183, 0], ["Cu", "4h", 0, 0.3339, 0.5], ["Te", "2c", 0, 0, 0.5], ["O", "4i", 0.2565, 0, 0.3769], ["O", "8j", 0.1804, 0.1635, 0.6784]], "relaxed_in": "r²SCAN", "starting_structure": "a calculated one, made by putting other elements into a structure from the Materials Project or the Crystallography Open Database and relaxing it with the learned potential PET-OMat"}, "values": {"band_gap_eV": 2.25, "gap_type": "indirect", "valence_top_at": "near k = (0.14, 0.02, 0.15)", "conduction_bottom_at": "near k = (0.29, 0.96, −0.17)", "least_direct_gap_eV": 2.81, "least_direct_gap_at": "zone-boundary point k = (0, 0, 0.5)", "band_gap_with_spin_orbit_eV": 2.2, "sizes_of_the_largest_moments_within_atomic_spheres_μB": {"Cu": 0.74}}, "ground_state": {"method": "r²SCAN", "program": "dft", "energy_above_hull_meV_per_atom": 54, "band_gap_eV": 1.4, "band_gap_with_spin_orbit_eV": 1.35, "magnetic_order": "antiferromagnetic"}, "notes_on_the_results": {"notes": ["The gap with spin–orbit coupling is HSE06's, less the 0.05 eV that the coupling takes from the gap in r²SCAN on this structure."]}, "run_times": {"this_property": ["HSE06 single point with band energies (11 atoms, 45 k-points, bands at 15 k-points, spin-polarised): 64 s on 16 vCPUs (Intel Xeon)."]}}